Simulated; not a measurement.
{"formula": "Sc2Mg2Fe", "space_group": "I4/mmm", "property": "magnetic ground state among collinear orders", "method": {"name": "r²SCAN", "program": "dft", "known_error": "On metals of V to Ni other than oxides and halides in our tests, it told rightly whether a magnet has a net moment or is an antiferromagnet in 82 of 96, made strong magnets' net moments 14% too large on average, and gave moments to 13 of 22 that have no magnetic order. Its competing phases and elements may have used any of our builds. Put on one zero, their energies agreed within 0.13 meV per atom in nine of ten, but about one magnetic run in fifty ended in another state."}, "notes": ["The moments are spins alone, and a site's is that within a sphere whose radius is about 0.4 of its atom's shortest bond.", "r²SCAN puts the magnetic metals Cr, Fe and Co too low in energy beside many of their compounds, so one that has been made can seem unstable, most of all where that element is among its competing phases.", "Plain r²SCAN's moments in the antiferromagnetic metals that we tested were about right where the measured ones are large, but 1 to 2 μB too high where those are about 2 μB or less. Plain r²SCAN also gives moments, small or large, to many metals that have no magnetic order."], "caution": "Some of these results are doubtful; see the notes after them.", "structure": {"cell": {"a": 3.238, "c": 19.681}, "sites": [["Sc", "4e", 0, 0, 0.4215], ["Mg", "4e", 0, 0, 0.1963], ["Fe", "2a", 0, 0, 0]], "relaxed_in": "r²SCAN", "starting_structure": "a calculated one from the Alexandria database"}, "values": {"magnetic_order": "antiferromagnetic", "kind_of_order_is_decided_in_this_method": true, "net_moment_μB_per_formula_unit": 0.0, "site_moments_μB": {"Sc": [0.3, -0.3], "Fe": [2.37, -2.37]}, "list_of_orders": [{"order": "the ground state's order (spins opposed in none of the Fe–Fe pairs at 3.24 Å and all at 10.06 Å)", "energy_meV_per_magnetic_atom": -6.1}, {"order": "spins opposed in none of the Fe–Fe pairs at 3.24 Å and half at 10.06 Å", "energy_meV_per_magnetic_atom": -1.9}, {"order": "parallel spins", "energy_meV_per_magnetic_atom": 0}, {"order": "spins opposed in 1/4 of the Fe–Fe pairs at 3.24 Å and 3/4 at 10.06 Å (1.9 μB on Fe)", "energy_meV_per_magnetic_atom": 76}, {"order": "spins opposed in all of the Fe–Fe pairs at 3.24 Å and half at 10.06 Å (1.2 μB on Fe)", "energy_meV_per_magnetic_atom": 94}]}, "ground_state": {"method": "r²SCAN", "program": "dft", "energy_above_hull_meV_per_atom": 31}, "notes_on_the_results": {"notes": ["By their coarse meshes of k-points, the list's energies can be several meV off.", "Spins are parallel out to 9.71 Å, and opposed in all of the Fe–Fe pairs at 10.10 Å and in none at 10.24 Å. The spins form alternating (001) layers, 9.8 Å apart.", "This is the lowest state found from 12 collinear starts. The list's distances and energies, per Fe, are from rougher runs with fewer k-points, on the structure relaxed from parallel spins. With the two compared states relaxed and with the full k-points, this state lies 15.9 meV per Fe below parallel spins. The list leaves out further states, from +99 up."]}}